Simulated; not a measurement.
{"formula": "CaO", "space_group": "Fm-3m", "property": "the optical frequencies, with the atoms that move in each", "method": {"name": "lattice dynamics at Γ, starting from the crystal as relaxed in revTPSS", "program": "VASP 6.6.1", "run_in": "revTPSS", "as_run": ["VASP calculated the vibrations at Γ from displacements in revTPSS, for the relaxed crystal."], "in_general": "The harmonic frequencies at the zone centre of the primitive cell are calculated in the ground state's own method and magnetic order, for a metal or an insulator. They leave out the longitudinal shift, anharmonicity and the rest of the zone, so they can't show that a crystal is stable. Against 15 or more crystals' measurements, r²SCAN's and HSE06's highest frequency was typically 2 or 3% off, more if soft. Our DFT code gives the force constants, or VASP the forces on displaced atoms, from which our own scripts take them. The scripts impose the crystal's symmetry and the acoustic sum rule, and find the modes."}, "notes": ["VASP calculated the vibrations at Γ from displacements in revTPSS, for the relaxed crystal."], "values": {"lowest_optical_vibration_at_Γ_in_cm⁻¹": 277, "highest_vibration_at_Γ_without_the_longitudinal_shift_in_cm⁻¹": 277}, "structure": {"cell": {"a": 4.806}, "sites": [["Ca", "4a", 0, 0, 0], ["O", "4b", 0.5, 0.5, 0.5]], "relaxed_in": "revTPSS", "starting_structure": "a measured one from the Crystallography Open Database"}, "notes_on_the_results": {"notes": ["Optical vibrations at Γ in cm⁻¹: 277 (×3). Its kinetic energy is 71% O and 29% Ca. In a polar crystal these are the transverse frequencies.", "Each element's frequency in cm⁻¹, if one of its atoms moved in every primitive cell, all in step, with the other atoms held, as a root mean square over sites and directions: Ca 148 and O 234. That leaves out the forces between an atom and its own copies, the nearest 3.4 Å away, so an atom that moved alone could be far faster. The root mean square of all the frequencies at Γ, with the three acoustic ones as zero, is 196 cm⁻¹."]}, "run_times": {"this_calculation": ["VASP, revTPSS forces in one displaced cell for Γ phonons, 2 runs (2 atoms, 7×7×7 k-mesh): 28 to 31 s each on 16 vCPUs (AMD EPYC)."]}}